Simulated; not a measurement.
{"formula": "Ag2TeBr6", "space_group": "R-3", "property": "band gap", "method": {"name": "HSE06, without phonons or spin–orbit coupling, but for the values that name the coupling", "program": "dft", "known_error": "In our tests on 80 compounds of Cu or Ag, HSE06 missed the measured gap by 0.35 eV on average, and was usually too narrow."}, "notes": ["HSE06's band edges were sought on its k-mesh, at points where the ground state's bands lie at or near their edges, and where its own levels pointed to a narrower gap. So a place that symmetry doesn't fix is usually taken from those bands, and is only rough.", "The change that spin–orbit coupling makes to the gap is from HSE06 made self-consistent with it.", "Coordinates of k are in the reciprocal axes of the conventional cell."], "values": {"band_gap_eV": 2.86, "gap_type": "indirect", "valence_top_at": "zone-boundary point k = (0, 0.5, 1)", "conduction_bottom_at": "zone-boundary point k = (0.5, 0, 0.5)", "least_direct_gap_eV": 2.93, "least_direct_gap_at": "near k = (0.22, 0.12, 0.36)", "band_gap_with_spin_orbit_eV": 2.52, "least_direct_gap_with_spin_orbit_eV": 2.65}, "structure": {"cell": {"a": 7.001, "c": 18.444}, "sites": [["Ag", "6c", 0, 0, 0.3205], ["Te", "3a", 0, 0, 0], ["Br", "18f", 0.0166, 0.3265, 0.0857]], "relaxed_in": "r²SCAN+rVV10", "starting_structure": "a calculated one, made by putting other elements into a structure from the Materials Project or the Crystallography Open Database and relaxing it with the learned potential PET-OMat"}, "ground_state": {"method": "r²SCAN+rVV10", "program": "dft", "energy_above_hull_meV_per_atom": 3, "band_gap_eV": 2.15, "band_gap_with_spin_orbit_eV": 1.86, "magnetic_order": "none"}, "run_times": {"this_property": ["HSE06 single point with band energies, 2 runs (9 atoms): 13 s (16 k-points, bands at 3 k-points) and 22 s (50 k-points, bands at 5 k-points) on 16 vCPUs (AMD EPYC).", "HSE06+SOC single point with band energies (9 atoms, 16 k-points, bands at 3 k-points): 75 s on 16 vCPUs (AMD EPYC).", "Together these used 29 vCPU-minutes."]}}